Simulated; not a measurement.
{"formula": "CdSb2S4", "space_group": "C2/m", "property": "Bader charges", "method": {"name": "r²SCAN+rVV10, with Bader's analysis of the density", "program": "our DFT code", "known_error": "In our tests on over 100 crystals, our DFT code's and VASP's mean charges of an element differed by 0.01 e in the median, and by about 0.3 e at most, in perchlorates, where our DFT code's match a calculation with all the electrons."}, "notes": ["Sites are numbered by element in the order of the structure's list, and are given only where an element's atoms differ by 0.05 e or more.", "A Bader charge is not an oxidation state: in a salt it's usually smaller, and in an alloy it also counts how the atoms share the space.", "Our own script averages the atoms' charges, and gives any maximum of the density on a bond between two like atoms of a non-metal or metalloid to those atoms.", "The values leave out spin–orbit coupling.", "The remaining notes are on the crystal's structure and ground state.", "The gap in r²SCAN+rVV10 is typically 20 to 30% too narrow, by our tests."], "values": {"mean_charges_e": {"Cd": 1.01, "Sb": 1.27, "S": -0.89}, "charges_of_unlike_sites_e": {"S1": -0.86, "S2": -0.92}, "mean_basin_volumes_Å3": {"Cd": 16.4, "Sb": 23.8, "S": 28.3}}, "structure": {"cell": {"a": 12.883, "b": 3.851, "c": 7.93, "beta": 106.68}, "sites": [["Cd", "2a", 0, 0, 0], ["Sb", "4i", 0.2474, 0, 0.7591], ["S", "4i", 0.1415, 0, 0.3225], ["S", "4i", 0.3706, 0, 0.0646]], "relaxed_in": "r²SCAN+rVV10", "starting_structure": "a calculated one from the Alexandria database"}, "ground_state": {"method": "r²SCAN+rVV10", "program": "our DFT code", "energy_above_hull_meV_per_atom": 26, "magnetic_order": "none"}, "notes_on_the_results": {"notes": ["The basins leave out 6% of the cell, where the density is under 0.001 electrons per bohr³."]}, "run_times": {"this_property": ["Our DFT code, r²SCAN+rVV10 single point with Bader charges (7 atoms, 225 k-points): 34 s on 4 vCPUs (Intel Xeon)."]}}